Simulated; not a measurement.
{"step": "COOH* → CO* + OH*", "face": "Mo₃Si(110)", "about": "Part of a network of reactions for the thermal atomic layer deposition of Mo3Si on itself. The slab was cut from the crystal at rev-vdW-DF2's lattice (a = 4.891 Å), and is 6.7 Å thick, with its lowest 44% of atoms held and Si outermost. In rev-vdW-DF2 it had the lowest surface energy of 15 endings of 5 low-index faces that aren't polar, each in its smallest cell, at chemical potentials midway between those of the film's equilibria with its two neighbouring solids. In rev-vdW-DF2's tests of this slab with Cl, CO and an adatom, a finer k-mesh than the energies' moved an energy of adsorption by up to 0.008 eV (0.5%), a wider cell (where the site was the same) by 0.005 eV (0.3%), and more held layers by 0.05 eV (3.1%), where the percentages are of those energies' mean size.", "method": "Plane-wave PAW DFT in our DFT code. rev-vdW-DF2 made the structures and vibrations, from starts that learned potentials proposed, and r²SCAN+rVV10, optB88-vdW and RPBE are single points on those structures. optB88-vdW is close kin to rev-vdW-DF2, so their agreement shows little, and RPBE has no dispersion, so it binds large fragments too weakly. A star marks what is adsorbed. Each fragment is alone in its cell on a clean face, where a film that grows is crowded and rough. Energies are electronic, with no zero-point energy unless they say so. The slab is Mo48Si24, with its lowest 32 atoms held, in a cell of 1.35 nm² by 22.5 Å, with a dipole correction. Its k-mesh is 2×2 shifted for structures and 3×3 shifted for energies, which are extrapolated from a Gaussian smearing of 0.2 eV. Each energy had a search for lower electronic states. rev-vdW-DF2's also tested for a magnet, and the other methods have spin only where it found one. Wavenumbers are with the slab held still, so by the reduced mass the stretch of a bond to one of its atoms is too low, by up to about half where that atom is much the lighter. Reactants and products are each at their lowest found, and apart, from runs that aren't among those timed here. Atoms count as bonded within 1.22 times the sum of their covalent radii plus 0.1 Å, and hollows of different stacking aren't told apart.", "search": "The learned potential PET-MAD began 18 scans and 40 guesses with the bonds half made, and refined the lowest, which it also tried at 24 other places. Another learned potential climbed from 32 copies of the lowest tops. DFT tried 3 of the lowest paths, and a lower one may exist. Moves between sites and conformers are taken to be faster than the step. One calculator jumped between all these structures, which is the likely cause of any warning on its trajectory's energy.", "known_errors": ["Against 15 barriers of small molecules on Ru, Rh, Ir and NiAl, derived from measurements (three are those of functionals that match molecular beams, one of them RPBE), the mean absolute error was 0.41 eV (46% of the mean size) in rev-vdW-DF2, 0.50 (55%) in r²SCAN+rVV10, 0.35 (39%) in optB88-vdW and 0.16 (18%) in RPBE. On average rev-vdW-DF2 put the 7 from the gas 0.56 eV (77%) too low, the 5 splittings on the surface 0.29 eV (31%) too low and the 3 recombinations 0.28 eV (22%) too high. In rev-vdW-DF2, 29 differences between them of over 0.2 eV (0.87 on average) were 58% off, and 86% had the right sign. So rev-vdW-DF2 missed our pass mark (0.2 eV and 25%, with differences under 50% off and 85% right in sign). RPBE met it. Trends between faces are barely tested. No measured case had a halogen, a precursor or a large ligand, or was on Mo or a silicide.", "A random 162 steps were searched again on PET-MAD alone, about three times as hard and from another seed. In rev-vdW-DF2 its top was over 0.1 eV lower (about 14% of a typical barrier) in 24, and that much higher in 11. Only 10 of the lower ones were converged saddles that lead to the products, and those were at most 0.5 eV lower.", "As a test of the program alone, VASP made r²SCAN+rVV10 single points on the same structures for 1099 steps of smaller fragments without spin. Its barriers differed from our DFT code's by a mean 0.004 eV (0.6% of their mean size), and by at most 0.03."], "outcome": "The top is a saddle that was converged on DFT's forces, with a negative curvature along its mode. DFT relaxations from its two sides gave the structures before and after it. Those could stop at 0.05 eV/Å, so either may be a shelf and no true minimum. The saddle's mode hardly changes the reacting C–O distance, so it's mainly another motion, such as a turn, a slide or an approach to the slab.", "top_above_the_reactants_eV": {"rev-vdW-DF2": 0.59, "r²SCAN+rVV10": 0.71, "optB88-vdW": 0.54, "RPBE": 0.51, "range": "0.20 eV, 34% of their mean size (0.17 eV without RPBE)"}, "reaction_energy_eV": {"rev-vdW-DF2": -1.1, "r²SCAN+rVV10": -1.11, "optB88-vdW": -1.19, "RPBE": -1.26, "range": "0.16 eV, 14% of their mean size (0.09 eV without RPBE)", "signs": "agree"}, "rates": {"about": "By transition-state theory, at kT/h over the highest in free energy of the top and the two sides, with no tunnelling, diffusion or count of equivalent paths. Where two fragments meet, a constant is per site, and is to be multiplied by both coverages. The adsorbate's atoms vibrate harmonically on a rigid slab, with imaginary modes and those under 50 cm⁻¹ raised to that, which understates the entropy of what is loosely bound.", "°C": [200, 300, 400], "forward": {"rev-vdW-DF2_zero_point_change_to_the_top_eV": -0.05, "rev-vdW-DF2_prefactor_over_the_top_at_300_°C_per_s": "1.6e+13", "log10_rate_constant_per_s": {"rev-vdW-DF2": [7.4, 8.5, 9.2], "r²SCAN+rVV10": [6.1, 7.4, 8.3], "optB88-vdW": [7.9, 8.9, 9.6], "RPBE": [8.3, 9.2, 9.8], "range": [2.2, 1.8, 1.5], "range_without_RPBE": [1.8, 1.5, 1.3]}}, "backward": {"rev-vdW-DF2_zero_point_change_to_the_top_eV": 0.03, "rev-vdW-DF2_prefactor_over_the_top_at_300_°C_per_s": "6.9e+11", "log10_rate_constant_per_s": {"rev-vdW-DF2": [-6.5, -3.3, -1.1], "r²SCAN+rVV10": [-7.9, -4.5, -2.1], "optB88-vdW": [-6.9, -3.6, -1.4], "RPBE": [-7.3, -4.0, -1.7], "range": [1.4, 1.2, 1.0], "range_without_RPBE": [1.4, 1.2, 1.0]}}}, "in_rev-vdW-DF2": {"apart": {"COOH*": "O to 1 Si; C to 1 Mo and 1 Si", "CO*": "C to 1 Mo", "OH*": "O to 1 Si"}, "along_the_path": {"before": {"eV_against_the_top_on_the_structures_mesh": -0.18, "parting_C2–O3_Å": 1.37, "bonded": "C to 1 Mo"}, "top": {"eV_against_the_top_on_the_structures_mesh": 0.0, "parting_C2–O3_Å": 1.45, "bonded": "C to 1 Mo"}, "after": {"eV_against_the_top_on_the_structures_mesh": -1.74, "parting_C2–O3_Å": 3.5, "bonded": "C to 1 Mo; O to 1 Mo and 1 Si"}}, "at_the_top": {"bonds_to_the_slab_Å": {"C2–Mo(s)": [2.21]}, "own_bonds_Å": {"O1–C2": 1.21, "C2–O3": 1.45, "O3–H4": 0.99}, "bader_charge_e": -0.57, "bader_charges_e": {"O1": -1.16, "C2": 1.09, "O3": -1.06, "H4": 0.55}, "work_function_eV": {"clean": 4.7, "with_it": 4.84}, "d_band_centre_of_the_bonded_atoms_when_clean_eV": -0.28, "largest_move_of_a_slab_atom_Å": 0.16, "wavenumbers_cm-1": "96i 57 77 212 254 434 548 598 768 1142 1692 3460", "structure_Å": "O1 0.00 0.00 2.65; C2 0.76 0.15 1.72; O3 2.17 0.26 2.06; H4 2.26 0.09 3.03; Mo(s) 0.53 0.24 -0.47"}}, "run_times": ["a search for a fragment's poses with the learned potential PET-MAD (76 atoms): 528 s on 16 vCPUs (AMD EPYC).", "a search for a step's saddles with the learned potential PET-MAD (76 atoms): 1,041 s on 16 vCPUs (Intel Xeon).", "rev-vdW-DF2 search for a saddle and its ends in our DFT code, with the learned potential PET-MAD choosing the steps (76 atoms): 1,203 s on 16 vCPUs (AMD EPYC).", "rev-vdW-DF2 relaxation of a slab in our DFT code (72 atoms): 31 s on 16 vCPUs (AMD EPYC).", "rev-vdW-DF2 single point on a slab in our DFT code, with a search for lower electronic states, 3 runs (72 to 76 atoms): 19 to 357 s each on 16 vCPUs (AMD EPYC).", "r²SCAN+rVV10 single point on a slab in our DFT code, with a search for lower electronic states, 2 runs (72 to 76 atoms): 95 to 220 s each on 16 vCPUs (AMD EPYC).", "optB88-vdW single point on a slab in our DFT code, with a search for lower electronic states, 2 runs (72 to 76 atoms): 30 to 69 s each on 16 vCPUs (AMD EPYC).", "RPBE single point on a slab in our DFT code, with a search for lower electronic states, 2 runs (72 to 76 atoms): 39 to 60 s each on 16 vCPUs (AMD EPYC).", "searches for saddles and their ends with a learned potential, and not DFT (76 atoms): 32 s on one shared H100.", "rev-vdW-DF2 force constants of an adsorbate by finite differences in our DFT code (76 atoms): 524 s on 16 vCPUs (AMD EPYC)."]}